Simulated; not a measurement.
{"material": "amorphous Al₅₀Hf₅₀ oxide", "family": "amorphous high-κ oxides", "design": {"base": "Al", "second": "Hf", "second_percent": 50, "third": null, "third_percent": 0, "fourth": null, "fourth_percent": 0, "nitrogen": 0}, "nominal_atomic_percent": {"Al": 18.18, "Hf": 18.18, "O": 63.64}, "method": "One cell of this glass, which learned potentials quenched from the melt and DFT then relaxed. One cell's values scatter about the glass's. Springs kept the hot anions from pairing. So fast a quench leaves more disorder than a real glass has, and the composition may really crystallise or unmix. VASP then calculated the cells in r²SCAN+rVV10 at one k-point, without spin. A cell counts as relaxed if no force is over 0.15 eV/Å. A learned potential proposes how the ions follow a strain or a field, and directions in which it slides are pinned. That can leave one cell's modulus a fifth too high. The moduli are Voigt's averages, an upper bound. Neighbours are counted within 1.32 times the cation's usual distance to its three nearest anions, and their means are over the cations. The mean bond length averages each kind of bond's median. The formation energy is from the elements' crystals and molecules, whose runs had their own cutoff and k-meshes, with no correction. The electrons' responses are plain r²SCAN's. The spectrum is of independent electrons on a finer mesh, with the empty bands raised by HSE06's shift. Tauc's line is fitted where α is 30,000 to 200,000 per cm, and no gap is given where it ends well below the cells' lowest transitions. The index is at 633 nm, from ε∞ in a finite field, with that spectrum's dispersion.", "check_against_measurements": {"summary": "Against measurements on dense films and bulk glasses of oxides and oxynitrides, this method's mean error, and its root-mean-square error in a change, were: density 1% low and 5% (45 cases); Young's modulus 18% low and 21% (29 cases); index 1% high and 3% (34 cases); dielectric constant κ 3% low and 37% (76 cases); Tauc gap 13% low and 23% (31 cases, and 1 with no value). Over amorphous materials of all sorts, they were 1% high and 2% for 50 bond lengths, and 1% high and 13% for 53 coordination numbers. No formation energy or thermal conductivity was compared.", "properties": {"density": {"bar": "met", "least_change_taken_as_resolved": "12%"}, "Young's modulus": {"bar": "missed, with an error in a change of 21% (23% among films), against a bar of 11% and 64% for predicting no change", "least_change_taken_as_resolved": "26%"}, "refractive index": {"bar": "missed, with an error in a change of 4.1% among films, against a bar of 3.5% and 19% for predicting no change", "least_change_taken_as_resolved": "7%"}, "dielectric constant κ": {"bar": "missed, with an error in a change of 37% (45% among films), against a bar of 15% and 90% for predicting no change", "least_change_taken_as_resolved": "57%"}, "Tauc gap": {"bar": "missed, with an error in a change of 23%, against a bar of 9% and 39% for predicting no change", "least_change_taken_as_resolved": "26%"}, "mean bond length": {"bar": "missed, with an error in a change of 2.7% among films, against a bar of 2% and 22% for predicting no change", "least_change_taken_as_resolved": "4%"}, "mean coordination number": {"bar": "missed, with an error in a change of 13% (15% among films), against a bar of 10% and 69% for predicting no change", "least_change_taken_as_resolved": "17%"}}}, "atoms_in_the_cell": {"Al": 18, "Hf": 18, "O": 63}, "density_g_per_cm3": 6.878, "youngs_modulus_gpa": 174.182, "mean_coordination": 5.556, "mean_bond_length_angstrom": 1.981, "formation_energy_ev_per_atom": -3.513, "static_dielectric_constant": 13.364, "refractive_index": 1.916, "tauc_gap_ev": 5.865, "bulk_modulus_gpa": 147.448, "shear_modulus_gpa": 66.833, "electronic_dielectric_constant": 3.589, "hse06_gap_between_levels_at_gamma_ev": 5.597, "failures": [], "structure_from_the_learned_potential": {"cubic_cell_side_angstrom": 10.441, "positions_angstrom": {"Al": [[1.833, 2.823, 0.087], [4.77, 1.837, 9.275], [7.648, 6.363, 8.421], [0.363, 7.348, 8.204], [8.743, 8.293, 6.371], [6.914, 0.787, 1.006], [7.632, 5.36, 1.832], [2.826, 5.506, 6.521], [9.257, 10.397, 0.04], [0.679, 6.782, 5.052], [6.2, 9.729, 5.949], [4.919, 6.576, 9.023], [8.983, 2.482, 1.842], [6.467, 9.457, 8.784], [4.62, 6.202, 1.847], [3.549, 9.001, 7.509], [1.356, 10.241, 9.181], [4.731, 9.47, 0.797]], "Hf": [[2.474, 7.505, 0.164], [1.578, 0.411, 2.056], [9.251, 0.821, 7.179], [5.715, 4.359, 7.013], [9.983, 7.834, 2.4], [4.406, 0.649, 3.706], [1.912, 4.885, 3.095], [2.739, 2.475, 6.427], [6.577, 7.988, 3.415], [1.482, 9.957, 5.538], [7.6, 3.301, 9.496], [4.693, 3.177, 1.621], [10.398, 4.157, 7.846], [10.249, 5.244, 0.299], [8.374, 5.173, 5.054], [7.167, 2.167, 4.29], [3.407, 7.871, 3.995], [10.422, 2.371, 4.434]], "O": [[10.087, 9.476, 6.366], [5.162, 0.007, 9.726], [0.182, 2.076, 2.262], [0.704, 6.935, 0.959], [2.456, 6.067, 4.806], [8.774, 3.46, 3.556], [8.521, 4.008, 0.996], [6.434, 7.636, 8.921], [1.355, 4.223, 1.231], [5.507, 0.125, 1.925], [10.367, 9.659, 1.287], [7.761, 1.349, 2.493], [5.215, 9.452, 7.336], [6.064, 2.701, 8.229], [1.61, 1.041, 0.024], [5.988, 4.935, 1.49], [4.03, 3.958, 5.961], [6.117, 2.283, 0.278], [6.306, 5.124, 8.985], [2.183, 10.122, 7.639], [7.298, 8.479, 5.37], [9.027, 7.529, 8.003], [8.626, 1.648, 0.237], [4.323, 5.9, 7.443], [1.229, 6.744, 6.779], [3.664, 7.926, 8.885], [3.606, 1.847, 7.98], [3.121, 0.883, 5.255], [8.788, 6.502, 1.152], [5.994, 0.855, 5.206], [0.447, 3.326, 9.574], [2.962, 9.356, 0.703], [0.945, 8.3, 4.136], [2.868, 6.959, 2.223], [0.702, 5.845, 9.056], [8.745, 1.391, 5.305], [3.165, 1.715, 2.282], [0.157, 5.933, 3.452], [7.608, 10.028, 7.41], [5.404, 2.446, 3.318], [1.852, 4.181, 7.228], [7.301, 5.772, 6.736], [3.755, 4.649, 2.456], [8.8, 5.026, 9.045], [2.909, 9.71, 3.214], [3.62, 2.886, 10.331], [9.868, 4.1, 5.864], [4.999, 6.67, 3.657], [1.111, 8.474, 9.31], [7.557, 6.093, 3.437], [5.124, 9.164, 4.354], [9.386, 6.913, 5.455], [5.425, 7.962, 1.53], [4.033, 6.142, 0.082], [7.552, 9.881, 10.332], [0.715, 0.513, 3.976], [10.063, 0.138, 8.937], [6.837, 3.797, 5.399], [2.989, 8.533, 5.882], [1.703, 3.391, 4.38], [0.701, 1.619, 6.402], [8.806, 2.651, 8.007], [8.281, 8.691, 2.738]]}}, "structure_relaxed_by_dft": {"cubic_cell_side_angstrom": 10.435, "positions_angstrom": {"Al": [[1.828, 2.818, 0.088], [4.767, 1.841, 9.267], [7.645, 6.363, 8.415], [0.367, 7.35, 8.196], [8.744, 8.295, 6.364], [6.906, 0.783, 1.005], [7.627, 5.363, 1.819], [2.823, 5.5, 6.52], [9.255, 10.395, 0.037], [0.679, 6.769, 5.045], [6.199, 9.717, 5.949], [4.918, 6.569, 9.024], [8.977, 2.487, 1.837], [6.463, 9.453, 8.778], [4.62, 6.184, 1.845], [3.547, 8.992, 7.51], [1.357, 10.229, 9.181], [4.722, 9.464, 0.791]], "Hf": [[2.477, 7.497, 0.176], [1.58, 0.408, 2.064], [9.263, 0.823, 7.167], [5.71, 4.365, 7.005], [9.968, 7.827, 2.394], [4.409, 0.644, 3.719], [1.919, 4.881, 3.095], [2.727, 2.485, 6.418], [6.571, 7.985, 3.414], [1.497, 9.942, 5.518], [7.598, 3.299, 9.491], [4.685, 3.162, 1.621], [10.383, 4.161, 7.843], [10.246, 5.238, 0.298], [8.37, 5.175, 5.043], [7.164, 2.171, 4.287], [3.406, 7.859, 3.993], [10.41, 2.374, 4.429]], "O": [[10.091, 9.471, 6.353], [5.157, 0.015, 9.722], [0.182, 2.082, 2.263], [0.705, 6.925, 0.965], [2.456, 6.06, 4.804], [8.768, 3.46, 3.546], [8.518, 4.011, 0.996], [6.434, 7.633, 8.919], [1.365, 4.217, 1.229], [5.499, 0.118, 1.926], [10.359, 9.654, 1.287], [7.748, 1.361, 2.485], [5.211, 9.445, 7.337], [6.061, 2.704, 8.23], [1.605, 1.039, 0.024], [5.987, 4.93, 1.479], [4.023, 3.967, 5.955], [6.113, 2.278, 0.28], [6.297, 5.127, 8.967], [2.181, 10.113, 7.635], [7.301, 8.477, 5.357], [9.027, 7.519, 7.988], [8.625, 1.652, 0.231], [4.314, 5.908, 7.442], [1.226, 6.733, 6.771], [3.672, 7.936, 8.904], [3.603, 1.859, 7.974], [3.126, 0.889, 5.259], [8.785, 6.503, 1.147], [6.0, 0.843, 5.196], [0.445, 3.325, 9.566], [2.949, 9.356, 0.729], [0.953, 8.283, 4.128], [2.865, 6.938, 2.225], [0.692, 5.844, 9.045], [8.744, 1.391, 5.299], [3.16, 1.714, 2.281], [0.152, 5.916, 3.453], [7.608, 10.023, 7.401], [5.396, 2.437, 3.322], [1.843, 4.187, 7.229], [7.301, 5.78, 6.728], [3.762, 4.64, 2.466], [8.788, 5.028, 9.049], [2.892, 9.706, 3.244], [3.614, 2.876, 10.327], [9.859, 4.096, 5.854], [5.004, 6.656, 3.646], [1.105, 8.465, 9.317], [7.558, 6.094, 3.425], [5.113, 9.152, 4.363], [9.383, 6.917, 5.441], [5.407, 7.954, 1.529], [4.027, 6.121, 0.083], [7.549, 9.88, 10.317], [0.717, 0.518, 3.976], [10.064, 0.141, 8.93], [6.831, 3.802, 5.392], [2.996, 8.515, 5.886], [1.705, 3.389, 4.385], [0.698, 1.627, 6.402], [8.799, 2.647, 8.003], [8.265, 8.695, 2.718]]}}, "run_times": ["melt and quench on the learned potential PET-MAD-S 1.6 (with VASP's single points, to correct its pressure), 6 runs (99 atoms): 3,364 to 6,423 s each on 4 vCPUs (AMD EPYC, Intel Xeon).", "r²SCAN+rVV10 relaxation in VASP, 6 runs (99 atoms): 219 to 414 s each on 16 vCPUs (AMD EPYC, Intel Xeon).", "r²SCAN response to a field in VASP, 4 runs (99 atoms): 849 to 1,411 s each on 16 vCPUs (AMD EPYC, Intel Xeon).", "r²SCAN+rVV10 force constants in VASP, 4 runs (99 atoms): 440 to 709 s each on 16 vCPUs (AMD EPYC, Intel Xeon).", "r²SCAN+rVV10 elastic constants in VASP, 6 runs (99 atoms): 733 to 1,161 s each on 16 vCPUs (AMD EPYC).", "HSE06 levels in VASP, 4 runs (99 atoms): 111 to 274 s each on 16 vCPUs (AMD EPYC, Intel Xeon).", "r²SCAN optical spectrum in VASP, 4 runs (99 atoms): 418 to 711 s each on 16 vCPUs (AMD EPYC, Intel Xeon)."]}